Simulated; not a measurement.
{"fragment": "SiH(CH3)2", "formula": "SiC2H7", "face": "Co(0001)", "about": "Part of a network of reactions for the thermal atomic layer deposition of Co on itself. The slab was cut from the crystal at rev-vdW-DF2's lattice (a = 2.478, c = 4.003 Å), and is 6.0 Å thick, with its lowest 50% of atoms held. It's a magnet in rev-vdW-DF2, with up to 1.7 μB on an atom, and the learned potentials that proposed its structures take no spin. In rev-vdW-DF2's tests of this slab with Cl, CO and an adatom, a finer k-mesh than the energies' moved an energy of adsorption by up to 0.02 eV (1.2%), a wider cell (where the site was the same) by 0.01 eV (0.7%), and more held layers by 0.02 eV (0.9%), where the percentages are of those energies' mean size. r²SCAN+rVV10 makes the clean slab a stronger magnet than rev-vdW-DF2 does (1.80 μB an atom against 1.67), and can stand apart on it: counted from CH₄ and H₂, it puts a C atom 0.67 eV higher, against at most 0.13 on the pure metals without spin.", "method": "Plane-wave PAW DFT. rev-vdW-DF2 made the structures and vibrations, from starts that learned potentials proposed, and r²SCAN+rVV10, optB88-vdW and RPBE are single points on those structures. optB88-vdW is close kin to rev-vdW-DF2, so their agreement shows little, and RPBE has no dispersion, so it binds large fragments too weakly. A star marks what is adsorbed. Each fragment is alone in its cell on a clean face, where a film that grows is crowded and rough. Energies are electronic, with no zero-point energy unless they say so. The slab is Co64, with its lowest 32 atoms held, in a cell of 0.85 nm² by 22.5 Å, with a dipole correction. Its k-mesh is 2×2 shifted for structures and 3×3 shifted for energies, which are extrapolated from a Gaussian smearing of 0.2 eV. Each energy had a search for lower electronic states. rev-vdW-DF2's also tested for a magnet, and the other methods have spin only where it found one. Free molecules and solids were relaxed in rev-vdW-DF2 too, in cells and meshes of their own, and each method has one cutoff for them and the slab. Atoms count as bonded within 1.22 times the sum of their covalent radii plus 0.1 Å, and hollows of different stacking aren't told apart. Wavenumbers are with the slab held still, so by the reduced mass the stretch of a bond to one of its atoms is too low, by up to about half where that atom is much the lighter.", "search": "The learned potential PET-MAD relaxed 112 starts, which were made by docking it at random sites. Another learned potential relaxed 144 more starts. DFT relaxed 4 of the proposed structures.", "known_errors": ["Against 9 binding energies of H, O and small molecules on Ru, Rh and Ir, derived from measurements, the mean absolute error was 0.33 eV (29% of the mean size) in rev-vdW-DF2, 0.49 (43%) in r²SCAN+rVV10, 0.33 (29%) in optB88-vdW and 0.29 (25%) in RPBE. In rev-vdW-DF2, all of them were too strong. RPBE's error is mostly that of NH₃ and two alkanes, which it binds too weakly or not at all. In rev-vdW-DF2, 7 differences between them of over 0.2 eV (0.61 on average) were 25% off, and 100% had the right sign. So rev-vdW-DF2 missed our pass mark (0.2 eV and 25%, with differences under 50% off and 85% right in sign). Trends between faces are barely tested. No measured case had a halogen, a precursor or a large ligand, or was on Mo or a compound.", "A random 75 early fragments were searched again, about three times as hard and from another seed. In rev-vdW-DF2 that found a state over 0.1 eV lower (3% of a mean formation energy) in 6 of them, by at most 0.8 eV. The larger ones among them had had about 50 to 65 starts on PET-MAD, where later ones have 112."], "first_starts_that_became_something_else_on_PET-MAD": {"Si(CH3)2* + H*": 110, "Si(CH2)(CH3)* + 2 H*": 1, "SiCH3* + CH* + 3 H*": 1}, "formation_energy_eV": {"reaction": "2 CH4(g) + SiH4(g) → SiH(CH3)2* + 2.5 H2(g)", "rev-vdW-DF2": -0.99, "r²SCAN+rVV10": -1.02, "optB88-vdW": -0.91, "RPBE": 0.1, "range": "1.12 eV, 148% of their mean size (0.11 eV without RPBE)", "signs": "differ, but only by RPBE's"}, "in_rev-vdW-DF2": {"bonded": "Si to 2 Co; H to 1 Co", "bonds_to_the_slab_Å": {"Si5–Co(s)": [2.3, 2.3], "H6–Co(s)": [1.58]}, "own_bonds_Å": {"C1–Si5": 1.89, "Si5–H6": 1.75, "Si5–C7": 1.9}, "bader_charge_e": 0.11, "bader_charges_e": {"C1": -0.7, "Si5": 1.87, "C7": -0.7}, "work_function_eV": {"clean": 5.21, "with_it": 4.55}, "d_band_centre_of_the_bonded_atoms_when_clean_eV": -1.39, "moment_of_the_cell_μB": {"clean": 106.89, "with_it": 105.64}, "largest_move_of_a_slab_atom_Å": 0.09, "wavenumbers_cm-1": "48 89 91 142 146 162 183 214 279 431 635 654 707 723 727 828 863 1218 1229 1378 1380 1391 1394 1585 2909 2910 2981 2983 2999 3001", "structure_Å": "C1 0.00 0.00 3.12; H2 0.30 -0.70 3.92; H3 -0.47 0.88 3.58; H4 0.91 0.34 2.60; Si5 -1.25 -0.84 1.97; H6 -0.39 -2.33 1.61; C7 -2.60 -1.50 3.12; H8 -2.15 -2.10 3.93; H9 -3.34 -2.13 2.60; H10 -3.14 -0.65 3.57; Co(s) -0.60 -1.99 0.08; Co(s) -1.87 0.21 0.02"}, "run_times": ["a search for a fragment's poses with the learned potential PET-MAD (74 atoms): 510 s on 16 vCPUs (AMD EPYC).", "relaxations with a learned potential, and not DFT (74 atoms): 17 s on one shared H100.", "rev-vdW-DF2 relaxation of a slab, 5 runs (64 to 74 atoms): 82 to 914 s each on 16 vCPUs (AMD EPYC, Intel Xeon).", "rev-vdW-DF2 single point on a slab, with a search for lower electronic states, 3 runs (64 to 74 atoms): 138 to 298 s each on 16 vCPUs (Intel Xeon).", "r²SCAN+rVV10 single point on a slab, with a search for lower electronic states, 2 runs (64 to 74 atoms): 241 to 454 s each on 16 vCPUs (AMD EPYC).", "optB88-vdW single point on a slab, with a search for lower electronic states, 2 runs (64 to 74 atoms): 160 to 277 s each on 16 vCPUs (AMD EPYC, Intel Xeon).", "RPBE single point on a slab, with a search for lower electronic states, 2 runs (64 to 74 atoms): 124 to 157 s each on 16 vCPUs (AMD EPYC).", "rev-vdW-DF2 force constants of an adsorbate by finite differences in the DFT code, 2 runs (74 atoms): 605 to 1,112 s each on 16 vCPUs (AMD EPYC, Intel Xeon)."]}